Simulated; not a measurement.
{"formula": "LaFe9Al2", "space_group": "P4/mbm", "property": "magnetic ground state among collinear orders", "method": {"name": "r²SCAN", "program": "dft", "known_error": "On metals of V to Ni other than oxides and halides in our tests, it told rightly whether a magnet has a net moment or is an antiferromagnet in 82 of 96, made strong magnets' net moments 14% too large on average, and gave moments to 13 of 22 that have no magnetic order. Its competing phases and elements may have used any of our builds. Put on one zero, their energies agreed within 0.13 meV per atom in nine of ten, but about one magnetic run in fifty ended in another state."}, "notes": ["The moments are spins alone, and a site's is that within a sphere whose radius is about 0.4 of its atom's shortest bond.", "A label such as Fe1 counts that element's sites, in the structure's order.", "r²SCAN puts the magnetic metals Cr, Fe and Co too low in energy beside many of their compounds, so one that has been made can seem unstable, most of all where that element is among its competing phases.", "Plain r²SCAN's moments in the antiferromagnetic metals that we tested were about right where the measured ones are large, but 1 to 2 μB too high where those are about 2 μB or less. Plain r²SCAN also gives moments, small or large, to many metals that have no magnetic order."], "caution": "Some of these results are doubtful; see the notes after them.", "values": {"magnetic_order": "antiferromagnetic", "kind_of_order_is_decided_in_this_method": true, "net_moment_μB_per_formula_unit": 0.0, "site_moments_μB": {"Fe1": [2.48, -2.48], "Fe2": [2.83, -2.83], "Fe3": [2.67, -2.67]}, "list_of_orders": [{"order": "the ground state's order (spins opposed in none of the Fe1–Fe2 pairs at 2.43 Å, none of the Fe1–Fe3 pairs at 2.43 Å, all of the Fe3–Fe3 pairs at 2.45 Å, none at 2.47 Å and none of the Fe2–Fe3 pairs at 2.48 Å)", "energy_meV_per_magnetic_atom": -4.4}, {"order": "parallel spins", "energy_meV_per_magnetic_atom": 0}, {"order": "spins opposed in all of the Fe1–Fe2 pairs at 2.43 Å, all of the Fe1–Fe3 pairs at 2.43 Å, none of the Fe3–Fe3 pairs at 2.45 Å, none at 2.47 Å and none of the Fe2–Fe3 pairs at 2.48 Å", "energy_meV_per_magnetic_atom": 95}]}, "structure": {"cell": {"a": 8.412, "c": 4.885}, "sites": [["La", "2a", 0, 0, 0], ["Fe", "2c", 0, 0.5, 0.5], ["Fe", "8j", 0.0687, 0.2172, 0.5], ["Fe", "8k", 0.1764, 0.6764, 0.2507], ["Al", "4g", 0.3814, 0.8814, 0]], "relaxed_in": "r²SCAN", "starting_structure": "a calculated one from the Alexandria database"}, "ground_state": {"method": "r²SCAN", "program": "dft", "energy_above_hull_meV_per_atom": 129}, "notes_on_the_results": {"notes": ["By their coarse meshes of k-points, the list's energies can be several meV off.", "Spins are parallel out to 2.43 Å, and opposed in half of the Fe3–Fe3 pairs at 2.44 Å and in none of the Fe1–Fe2 pairs at 2.45 Å. The spins form (001) layers 1.2 to 2.4 Å apart, three up and three down.", "This is the lowest state found from 22 collinear starts. The list's distances and energies, per Fe, are from rougher runs with fewer k-points, on the structure relaxed from parallel spins. With the two compared states relaxed and with the full k-points, this state lies 6.4 meV per Fe below parallel spins. The list leaves out further states, from +95 up."]}}